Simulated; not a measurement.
{"formula": "Nb2V5Mo4", "space_group": "P-1", "property": "orbital make-up of the electronic states", "method": {"name": "r²SCAN, with Löwdin's projections of the states", "program": "our DFT code", "known_error": "In our tests on 61 crystals, our DFT code and VASP agreed within 0.05 eV on a centre and 1 point on a share nine times in ten, but another choice of orbitals often changes a share by 10 to 60% of itself, and typically moves a centre by 0.1 eV, or by 0.3 for an early metal's d and 0.7 for a metal's p."}, "notes": ["Our DFT code projects the states on free atoms' orbitals, made orthogonal by Löwdin's method, and our own script averages over energy, so counts and shares are approximate.", "A shell's centre is the mean energy of the middle 80% of its filled states, over all its element's atoms, and its marks are the means around their 10% and 90% points. Its count includes its share of the bonds, so a formally empty shell has one too.", "Energies are from the Fermi level, and states are counted down to −17 eV. A shell may have gaps between its marks, so its centre is a mean and needn't be a level. Weight in a distant band can pull a mark far out, and the centre too.", "Densities of states are of both spins, and are converged to about 5%, except beside narrow peaks and in dips. Those at the Fermi level are averaged over about 0.1 eV, so beside a steep edge they take in its tail.", "The rest of the states lies in shells that aren't named, such as most elements' outer s, or in no orbital, as between the atoms. Most metals' empty p shells aren't projected on, so their neighbours' counts and shares take in part of that weight."], "structure": {"cell": {"a": 2.743, "b": 6.641, "c": 9.158, "alpha": 92.29, "beta": 95.2, "gamma": 97.5}, "sites": [["Nb", "2i", 0.0874, 0.8152, 0.4502], ["V", "1a", 0, 0, 0], ["V", "2i", 0.381, 0.2707, 0.8263], ["V", "2i", 0.4446, 0.0868, 0.2597], ["Mo", "2i", 0.1868, 0.6421, 0.9141], ["Mo", "2i", 0.2621, 0.4499, 0.3544]], "relaxed_in": "r²SCAN", "starting_structure": "a calculated one from the Alexandria database"}, "values": {"filled_shells": {"Nb 4d": {"electrons_per_atom": 4.4, "centre_eV": -1.97, "lower_mark_eV": -3.8, "upper_mark_eV": -0.5}, "V 3d": {"electrons_per_atom": 3.9, "centre_eV": -1.37, "lower_mark_eV": -3.2, "upper_mark_eV": -0.3}, "Mo 4d": {"electrons_per_atom": 5.3, "centre_eV": -2.35, "lower_mark_eV": -4.0, "upper_mark_eV": -0.7}}, "states_at_the_fermi_level_per_eV_per_atom": 0.98, "mean_states_per_eV_per_atom_in_ranges_from_the_fermi_level": {"−1.5 to 0 eV": 1.39, "−0.3 to 0 eV": 1.19, "0 to 0.3 eV": 0.78, "0 to 1.5 eV": 0.66}, "shares_at_the_fermi_level_percent": {"V 3d": 55, "Mo 4d": 18, "Nb 4d": 13, "the rest": 14}, "states_at_the_fermi_level_per_eV_per_atom_of_its_element": {"Nb 4d": 0.71, "V 3d": 1.18, "Mo 4d": 0.49}}, "ground_state": {"method": "r²SCAN", "program": "our DFT code", "energy_above_hull_meV_per_atom": 72, "magnetic_order": "none"}, "notes_on_the_results": {"notes": ["Within 1.5 eV of the Fermi level the density of states, per eV and atom and averaged over about 0.1 eV, is highest (1.56) at −0.45 eV. Within 1.5 eV of the Fermi level it is lowest (0.49) at +0.65 eV."]}, "run_times": {"this_property": ["Our DFT code, r²SCAN single point with density of states (11 atoms, 312 k-points, 1,920-point k-mesh for the density of states): 68 s on 16 vCPUs (AMD EPYC)."]}}